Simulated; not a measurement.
{"series": "Wet etching by acetic acid, with 3 further water molecules: Si(NH₂)₃ bound to SiH₃ through a bridge", "what_changes": "the bridge", "about": "These values are gathered from the members' own records, and the series may have further members that aren't given here. A pair of members is compared in the methods that have both. The methods disagree on it if two put it in opposite orders, each by more than any stated margin, and it's otherwise too close to tell if one is within that margin. Signs are counted likewise. A percentage is null where the mean size is within the margin. Agreement between methods doesn't show that they're right.", "quantities": [{"quantity": "the free energy of the whole reaction with the neutral reagent, between separate molecules with no explicit water at 25 °C, in kJ/mol", "methods_and_checks": ["Each cluster is a free molecule, whose name gives the bond that breaks after a dash, or as atoms 1 and 2 of its SMILES, and one step's rate isn't a film's etch rate. The functionals' values are def2-TZVPD single points by PySCF 2.15.1, in SMD water unless another continuum is named, on B3LYP-D4's structures, which a learned potential proposed, and with B3LYP-D4's vibrations. Any CCSD(T) is Psi4 1.11's DLPNO, with MP2's correction to the basis limit and ωB97M-V's solvation. The separate reactants are the cluster alone, and the etchant with its waters, each at 1 mol/L but for water, which is pure.", "Against eight measured equilibria, ωB97M-V's net reactions are 28 kJ/mol (109%) too favourable for the four in which HF replaces a borate's OH, and 6 (47%) off on average for the rest."], "members": [{"member": "Si(NH₂)₃–NHSiH₃", "ωB97M-V": -27.1, "PBE0-D3(BJ)": -22.9, "r²SCAN-D4": -27.8, "LC-ωPBE-D3(BJ)": -24.1, "CCSD(T)": -24.4, "ωB97M-V in C-PCM": -28.7}, {"member": "Si(NH₂)₃–N(SiH₃)₂", "ωB97M-V": -26.9, "PBE0-D3(BJ)": -22.2, "r²SCAN-D4": -28.8, "LC-ωPBE-D3(BJ)": -21.5, "CCSD(T)": -26.0, "ωB97M-V in C-PCM": -28.6}], "agreement": {"margin": 4.0, "all methods": {"on_each_member's_sign": {"agree": 2, "disagree": 0}, "on_each_pair's_order": {"agree": 0, "disagree": 0, "too_close_to_tell": 1}}, "PBE0-D3(BJ) against ωB97M-V": {"on_each_member's_sign": {"agree": 2, "disagree": 0}, "on_each_pair's_order": {"agree": 0, "disagree": 0, "too_close_to_tell": 1}, "mean_difference": 4.45, "mean_absolute_difference_as_percent_of_the_mean_size": 16.5, "mean_absolute_difference_in_changes_between_members_as_percent_of_their_mean_size": null}, "r²SCAN-D4 against ωB97M-V": {"on_each_member's_sign": {"agree": 2, "disagree": 0}, "on_each_pair's_order": {"agree": 0, "disagree": 0, "too_close_to_tell": 1}, "mean_difference": -1.3, "mean_absolute_difference_as_percent_of_the_mean_size": 4.8, "mean_absolute_difference_in_changes_between_members_as_percent_of_their_mean_size": null}, "LC-ωPBE-D3(BJ) against ωB97M-V": {"on_each_member's_sign": {"agree": 2, "disagree": 0}, "on_each_pair's_order": {"agree": 0, "disagree": 0, "too_close_to_tell": 1}, "mean_difference": 4.2, "mean_absolute_difference_as_percent_of_the_mean_size": 15.6, "mean_absolute_difference_in_changes_between_members_as_percent_of_their_mean_size": null}, "CCSD(T) against ωB97M-V": {"on_each_member's_sign": {"agree": 2, "disagree": 0}, "on_each_pair's_order": {"agree": 0, "disagree": 0, "too_close_to_tell": 1}, "mean_difference": 1.8, "mean_absolute_difference_as_percent_of_the_mean_size": 6.7, "mean_absolute_difference_in_changes_between_members_as_percent_of_their_mean_size": null}, "ωB97M-V in C-PCM against ωB97M-V": {"on_each_member's_sign": {"agree": 2, "disagree": 0}, "on_each_pair's_order": {"agree": 0, "disagree": 0, "too_close_to_tell": 1}, "mean_difference": -1.65, "mean_absolute_difference_as_percent_of_the_mean_size": 6.1, "mean_absolute_difference_in_changes_between_members_as_percent_of_their_mean_size": null}}}]}